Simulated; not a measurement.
{"formula": "C9H7NO4Zn", "space_group": "C2/c", "property": "point defect", "of": {"defect": "S on O's site", "site": ["O", "8f", 0.2093, 0.01, 0.304]}, "method": {"name": "r²SCAN+rVV10 supercell at one k-point, searched from several starting structures in PBEsol, relaxed in VASP, given its energies by single points in our DFT code, corrected for its size, and set against HSE06's band edges", "program": "VASP 6.6.1 for the supercells' structures, with our DFT code for their energies, our DFT code for the band edges and the permittivity, and pydefect 0.10.1 for the correction", "known_error": "This sort of defect wasn't checked systematically, but donors' levels deeper than 0.1 eV were 0.4 eV from measured ones on average, and anion vacancies' 0.6 eV, and localised holes were up to 0.8 eV too deep; formation energies were 0.5 eV off for Schottky and Frenkel pairs, nearly all in halides, and a like calculation of neutral oxygen vacancies was 0.8 eV off. All those tests but the oxygen vacancies' had VASP's energies for the supercells, and not our DFT code's. The cells weren't relaxed again in our DFT code, which would usually change the energies only slightly. A capture's relaxation and emission peak are more sensitive to that."}, "notes": ["Charges from +2 to −2 were calculated, in a supercell of 88 atoms whose images lie 8.5 Å apart. There, at one mean-value k-point, away from Γ, VASP relaxed 17 defect structures with PBEsol, and then, with r²SCAN+rVV10, the best at each charge that the defect held. A relaxation stops, often at its first step in the second functional, once it is predicted to gain under 4 meV more in the first or 8 meV in the second, and that gain is counted. One that runs out of steps may have up to 50 meV left. The size correction (after Kumagai and Oba) uses a static permittivity of 4.2 to 5.0 by axis. Of two sites it is on the one that is lowest at a charge of 0, by 0.28 eV in PBEsol. Its other charges were started only there, and on another site its levels may differ.", "The remaining notes are on the crystal's structure and ground state.", "The gap in r²SCAN+rVV10 is typically 20 to 30% too narrow, by our tests."], "caution": "Some of these results are doubtful; see the notes after them.", "values": {"host_band_gap_eV": 4.69, "stable_charges": [1, 0], "transition_levels": [{"charges": "+1/0", "above_valence_band_eV": 0.93, "below_conduction_band_eV": 3.77, "kind": "hole localised at the defect"}], "formation_energy_with_fermi_level_at_valence_band_top_eV": {"+2": null, "+1": 0.67, "0": 1.59, "-1": 6.45}, "formation_energy_with_fermi_level_in_mid_gap_eV": 1.59, "growth_for_these_energies": {"chemical_potentials_from_elements_at_0_K_eV": {"S": -1.01, "O": -2.39}, "in_equilibrium_with": ["the phases into which the crystal would decompose, in its place", "elemental C", "solid H₂O from the Materials Project", "solid ZnO from the Materials Project", "solid (NH₄)₂CO₃·H₂O from OQMD", "solid ZnS from the Materials Project"]}, "unpaired_electrons": {"+1": 1, "0": 0}, "capture_of_a_carrier": {"charge_before": 1, "captures": "electron", "zero_phonon_line_eV": 3.77, "relaxation_energy_eV": 1.09, "mean_phonon_energy_meV": 64, "huang_rhys_factor": null, "classical_barrier_to_nonradiative_capture_eV": 1.66, "emission_peak_if_radiative_eV": 2.68, "emission_width_at_300_K_eV": 0.67}}, "structure": {"cell": {"a": 8.498, "b": 13.953, "c": 7.169, "beta": 112.53}, "sites": [["N", "4e", 0, 0.2316, 0.25], ["H", "4e", 0, 0.5061, 0.25], ["H", "8f", 0.1311, 0.2361, 0.8008], ["H", "8f", 0.1512, 0.3185, 0.6243], ["H", "8f", 0.2265, 0.165, 0.118], ["Zn", "4e", 0, 0.0846, 0.25], ["C", "4e", 0, 0.4284, 0.25], ["C", "8f", 0.1385, 0.2787, 0.2503], ["C", "8f", 0.1448, 0.3789, 0.2606], ["C", "8f", 0.1943, 0.0663, 0.7025], ["C", "8f", 0.2208, 0.2805, 0.7653], ["O", "8f", 0.0584, 0.097, 0.5719], ["O", "8f", 0.2093, 0.01, 0.304]], "relaxed_in": "r²SCAN+rVV10", "starting_structure": "a measured one from the Crystallography Open Database"}, "ground_state": {"method": "r²SCAN+rVV10", "program": "our DFT code", "energy_above_hull_meV_per_atom": 161, "magnetic_order": "none"}, "notes_on_the_results": {"notes": ["Aligned by the mean electrostatic potential, HSE06's valence-band top lies 0.64 eV below r²SCAN+rVV10's, and its conduction-band bottom 0.42 eV above r²SCAN+rVV10's, whose gap is 3.63 eV with the supercell's settings. Unless it is said below, a deep level stays put while those edges move, so its depth changes by that edge's shift.", "The formation energies and levels are from single points in our DFT code with r²SCAN+rVV10, at the same k-point, on the structures that VASP relaxed: the perfect cell's and the defect's at charges of +2, +1, 0 and −1, and also as the trapped hole distorts it. The elements' energies are our DFT code's too, as the chemical potentials are. The structures, the spins, the orbitals that decide which states count and the relaxation that follows a capture are VASP's. So are r²SCAN's own gap and band edges above, and the energy by which the perfect crystal traps a carrier, which therefore compares only roughly with the energies here.", "At the level (+1/0) the hole is localised on and around one S (one with 1 C and 1 Zn neighbours). Its energy is taken from the orbital that it empties, in the distorted cell with that orbital filled, since r²SCAN would spread it out, and moves with the valence-band top from r²SCAN to HSE06. No negative state was found to be stable in the gap (though the crossing (0/−1) lies only 0.17 eV inside the conduction band).", "At a charge of 0, it has 1 C at 1.69 Å, where O had 1 C at 1.27 Å, and lies 0.4 Å off the site. At a charge of +1 the defect has the localised hole. 43% of its orbital is on one S, with 36% in all on two O nearby. The S's bond to C, of 1.69 Å, lengthens by 0.04 Å, and its bond to Zn, of 2.25 Å, lengthens by 0.04 Å. At one O, the angle between its two bonds closes from 124° to 113°. Of the atoms that hold it, one O and one S close from 3.26 to 2.53 Å.", "At a charge of +2 it or the atoms near it can rearrange, but the best such structure that was found didn't come out stable: it has 1 O at 1.69 Å and 1 C at 1.78 Å, where O had 1 C at 1.27 Å, and lies 1.3 Å off the site.", "By these energies the crystal can't form from H₂, N₂ and O₂ at 1000 K and 1 bar (−0.71 eV for H, −1.03 eV for N and −1.10 eV for O), so, of the growths that its competing phases allow, the one that needs the least of those gases is taken, whether or not it is the best. These energies put the crystal 161 meV per atom above its competing phases of other formulas, so it is taken as level with them, which narrows the chemical potentials' range or fixes them.", "At a charge of +1 the defect can capture an electron from the conduction-band bottom, which frees 3.77 eV. The atoms then move, by 4.8 amu^½ Å in mass-weighted distance, and give 1.09 eV to phonons, so the emission peaks at 2.68 eV. Of that relaxation, 0.21 eV is the correction for the cell's size, mostly for the ions' polarisation beyond it. The motion and its forces are only those within the cell. By the forces that set off that motion, the phonons' mean energy is 64 meV, and so the Huang–Rhys factor is 17. That makes the band 0.62 eV wide at half its height in the cold, and 0.67 eV at 300 K. The two states' parabolas cross 1.7 eV up, which is the classical barrier to capture without light. Any error in HSE06's gap passes into these energies. Stiff modes rule the phonons' mean energy, and far softer ones the atoms' motion, so that Huang–Rhys factor can't be trusted. The electron is taken from its band's edge, though by this method it first traps itself in this crystal, by 0.39 eV, which would lower the zero-phonon line by as much. In our tests in GaN, this method's emission peaks were 0.15 to 0.9 eV too low.", "By this method a hole also traps itself in the perfect crystal, by 0.59 eV, so no more than the rest of its depth binds it to the defect.", "No growth is in equilibrium with so unstable a crystal. Its own atoms' chemical potentials are on average 0.16 eV higher than those that are used, and one element's may be many times that, which would shift the formation energies, but not the levels. The supercell's shape and volume were held, and the strain around this S reaches its images, so the formation energies may be too high or too low.", "At a charge of −1, where it isn't stable, the last carriers may be the band's own, which only so small a cell holds near the defect. The size correction reaches 2.1 eV, so the energy at a charge of +2 is less sure. An electron that might trap itself beside it wasn't sought. Only the nearest neighbours are listed, so longer bonds may be left out. HSE06 often makes so wide a gap too narrow, by a few tenths of an eV or, in the widest, by over 2 eV, so levels may lie further from one edge or both than is given, and one just inside the true gap may be missed. The edges' error also passes into the formation energies of charged states, and of those with a shallow or localised carrier.", "With two or more holes, this defect may have a lower structure than the search found, since the atoms around it can then bond or move in more ways than were tried. So the values that this is likeliest to change aren't given, and the others are for the structures that were found."]}, "run_times": {"this_property": ["Our DFT code, r²SCAN single point (44 atoms, 24 k-points): 13 s on 4 vCPUs (AMD EPYC).", "Our DFT code, r²SCAN single point (44 atoms, 120 k-points): 17 s on 16 vCPUs (AMD EPYC).", "Our DFT code, r²SCAN single point with band energies, 2 runs (44 atoms, 24 k-points): 9 s (bands at 38 k-points) and 17 s (bands at 81 k-points) on 16 vCPUs (AMD EPYC).", "Our DFT code, HSE06 single point with band energies (44 atoms, 20 k-points, bands at 2 k-points): 2.2 min on 16 vCPUs (AMD EPYC).", "Our DFT code, r²SCAN single point with band energies (44 atoms, 60 k-points, bands at 4 k-points): 12 s on 16 vCPUs (AMD EPYC).", "Our DFT code, r²SCAN DFPT Γ-point phonons, permittivity and Born charges with their ground state (44 atoms, 24 k-points, further k-points of its own for the field's response): 76 s on 16 vCPUs (AMD EPYC).", "pydefect, finite-size charge corrections, 35 runs: 2 to 8 s each on 4 vCPUs (AMD EPYC), summing to 2.0 min.", "Our DFT code, r²SCAN+rVV10 single point, 6 runs (88 atoms, 1 k-point): from 27 s to 86 s (spin-polarised, charged cell) on 4 vCPUs (Intel Xeon), summing to 5.0 min.", "Our DFT code, r²SCAN+rVV10 single point with band energies, 2 runs (44 atoms, 60 k-points): 49 s (bands at 4 k-points) and 1.7 min (bands at 12 k-points) on 4 vCPUs (Intel Xeon).", "Its runs, timed or not, include those on the perfect crystal, and any on an element, but not those behind its hull of competing phases."]}}